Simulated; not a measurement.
{"formula": "Ca2Au4GaAl3", "space_group": "P-4m2", "property": "plasma frequency and Fermi velocity", "method": {"name": "r²SCAN", "program": "The DFT code and BoltzTraP2 26.3.1", "known_error": "In our tests on 28 metals, its plasma frequencies missed the measured ones by 13% in the median and were mostly too high, most of all in the magnets Fe and FeSn, at 1.7 and 2.6 times the measured."}, "notes": ["BoltzTraP2 interpolated the bands from 1650 irreducible k-points. The sums over the Fermi surface are at 300 K, without spin–orbit coupling. The plasma frequency is Drude's, unscreened. All electrons are taken to have one mean free path λ, which isn't calculated. Correlations that make electrons heavier are left out."], "values": {"plasma_frequency_eV": 5.29, "rms_fermi_velocity_1e5_m_per_s": 7.57, "resistivity_times_mean_free_path_1e-16_ohm_m2": 13.7, "lowest_plasma_frequency_eV": 2.97, "highest_plasma_frequency_eV": 6.13, "resistivity_times_mean_free_path_along_best_axis_1e-16_ohm_m2": 10.3, "resistivity_times_mean_free_path_along_worst_axis_1e-16_ohm_m2": 41.5}, "structure": {"cell": {"a": 4.376, "c": 10.523}, "sites": [["Ca", "2g", 0, 0.5, 0.2515], ["Au", "1a", 0, 0, 0], ["Au", "1b", 0.5, 0.5, 0], ["Au", "2g", 0, 0.5, 0.6352], ["Ga", "1c", 0.5, 0.5, 0.5], ["Al", "1d", 0, 0, 0.5], ["Al", "2g", 0, 0.5, 0.8724]], "relaxed_in": "r²SCAN", "starting_structure": "a calculated one from the Alexandria database"}, "ground_state": {"method": "r²SCAN", "program": "dft", "energy_above_hull_meV_per_atom": 13, "magnetic_order": "none"}, "notes_on_the_results": {"notes": ["The plasma frequency is 6.13 eV in the ab plane and 2.97 along c, with a root mean square of 5.29. On their own k-mesh, these sums have 0.38 states per eV and atom at the Fermi level.", "The resistivity times λ is 10.3 × 10⁻¹⁶ Ω m² in the ab plane and 41.5 along c, with a harmonic mean of 13.7."]}, "run_times": {"this_property": ["r²SCAN single point with band energies (10 atoms, 256 k-points, bands at 50 k-points): 30 s on 4 vCPUs (AMD EPYC).", "r²SCAN single point with band energies, 9 runs (10 atoms, 256 k-points): from 12 s (bands at 115 k-points) to 39 s (bands at 320 k-points) on 16 vCPUs (AMD EPYC), summing to 3.9 min.", "BoltzTraP2, band interpolation and Boltzmann transport, 5 runs (10 atoms, 8 bands): from 6 s (50 irreducible k-points) to 27 s (1,650 irreducible k-points) on 4 vCPUs (AMD EPYC), summing to 56 s.", "Together these used 68 vCPU-minutes."]}}